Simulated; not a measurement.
{"material": "amorphous SiO₂/largely crystalline HfO₂ with an oxide layer of 75% Ti and 25% Pm", "family": "dipole layers between amorphous silica and largely crystalline hafnia", "design": {"dopant": "Ti", "codopant": "Pm", "share": 25}, "added_cations_1e14_per_cm2": {"Pm": 1.81, "Ti": 5.44}, "method": "Learned potentials made this structure. NEP89 quenched the two films, and PET-MAD relaxed them, and then, with every mass set to 25 u, melted the middle of the stack at 5000 K, held it at 3200 K for 4.5 ps, cooled it to 1400 K in 9 ps and then to 100 K, and relaxed it. r²SCAN in our DFT code at 500 eV (PAW, Γ point, dipole correction) then relaxed it for up to 12 steps, towards 0.12 eV/Å. Atoms tagged 0 stayed where the potentials put them, and those tagged 2 moved as one body. The undoped stacks' and crystalline oxides' values were calculated beforehand in our DFT code, with the same PAW files. A threshold shift is the vacuum step of a blank, which is the same stack with a layer of HfO₂, less this stack's. The learned potential is poor for open 4f shells, so it melted La in place of Pm, and only the DFT relaxation tells the two apart. There Pm is trivalent, with its 4f electrons held in the core, so their levels are left out of the gap.", "check_against_measurements": "This method missed its check: for six elements, differences between mean shifts were 0.32 V off, where 0.25 was allowed and predicting no change gives 0.44. That supports a large change's direction, and not its size. The other quantities are unchecked. No measured shift was compared for Pm. Measured with Ti alone, in other stacks: about +0.25 V for 1 nm of its oxide (Maeng et al., Applied Physics Letters 96, 082905, 2010).", "limits": "There is no silicon channel, gate metal or fixed charge, and the layer was put at the interface by hand. The potentials have no explicit long-range electrostatics. PET-MAD's energies favour large dipoles more than r²SCAN's do, so it probably exaggerates differences between layers. The slab's free faces can set its gap. The melt's height is fixed by an assumed volume for each oxide, which the added thickness mostly repeats.", "note": "This is one small glass. Its step scatters from glass to glass by 0.6 to 1.2 V, depending on the layer, so only the mean of many is a prediction. A state's shares are as our DFT code divides it among the atoms, and another division would give other shares.", "caution": "Some of these results are doubtful; see the notes after them.", "zero_of_the_shifts": "The blank only adds HfO₂ to HfO₂, which should shift nothing, yet its vacuum step lies 0.26 ± 0.05 V from that of the stack with no layer, for an unknown cause. So the zero of these shifts is unsure by about that much, and those from the blank were mostly more negative than the measured ones. This layer's mean shift is negative from the blank and positive from the stack with no layer, so the calculation doesn't show which way it moves a threshold.", "threshold_shift_of_all_cells_V": {"mean": -0.133, "standard_error": 0.073, "cells": 127, "mean_from_the_stack_with_no_layer": 0.135}, "r2SCAN": {"vacuum_step_hafnia_less_silica_eV": -0.642, "slab_gap_eV": 2.749, "highest_filled_state_shares": {"O": 0.96, "Si": 0.0, "Hf": 0.04, "Ti": 0.0, "Pm": 0.0}, "lowest_empty_state_shares": {"O": 0.2, "Si": 0.01, "Hf": 0.03, "Ti": 0.76, "Pm": 0.0}, "threshold_shift_V": -0.384, "largest_force_left_eV_per_angstrom": 0.096, "dopants": {"Pm": {"effective_coordination_number": 4.58, "oxygen_bond_angstrom": 2.343, "share_of_its_oxygens_on_Si": 0.22, "share_of_its_oxygens_on_Hf": 0.67}, "Ti": {"effective_coordination_number": 4.36, "oxygen_bond_angstrom": 1.867, "share_of_its_oxygens_on_Si": 0.36, "share_of_its_oxygens_on_Hf": 0.52}}, "Si_O_Si_bridges": 41, "oxygens_on_one_Si": 14, "O_O_bonds": 0}, "structure_from_the_learned_potentials": {"cell_angstrom": [10.5, 10.5, 29.0], "elements": "O Si O Si O O O O O O Si O Si O O O O Si O Si O O O Si O O Si O O O O Si Si Si O O Si O Si O O O O O O O Si Si Si O Si O Si Si O Si O O O O Si O Si Si O O O O O O Si O O Hf O O O O O O O Hf O O Hf O O Hf Hf Hf Hf O O O O O Hf O O O O O Hf O Hf Hf Hf O Hf O Hf Hf O O O Hf O Hf Hf O O O O Hf O O O O O O Hf O O Hf O O Hf O O Hf Hf O O O O O O O Ti O O O Ti O Ti O O O Pm O O Pm Ti Ti O O Ti", "tags": "10001100010110110101101110011001111100011100111000100111100001000000010011211212221112221112221121211221212112211211211221221222211222112112221111111111111111111111111", "positions_angstrom": [[2.607, 3.011, 12.907], [8.499, 0.38, 6.462], [6.005, 5.307, 8.055], [9.253, 5.872, 6.997], [7.383, 2.539, 12.04], [7.08, 3.844, 9.862], [2.183, 1.842, 8.243], [8.112, 10.235, 7.905], [0.698, 2.908, 6.323], [6.279, 8.989, 9.464], [9.8, 2.844, 7.17], [0.011, 6.868, 10.565], [0.985, 1.636, 9.342], [5.594, 0.103, 7.436], [2.462, 0.45, 12.672], [8.658, 0.4, 11.465], [1.512, 9.627, 7.912], [6.365, 7.822, 10.614], [10.091, 1.973, 8.506], [9.151, 7.338, 9.803], [4.501, 4.231, 9.935], [7.318, 10.379, 5.45], [6.676, 1.02, 9.803], [4.71, 5.32, 11.144], [2.213, 7.571, 12.946], [7.854, 5.862, 6.165], [1.434, 7.113, 6.148], [6.101, 0.486, 12.396], [2.492, 8.302, 9.939], [1.994, 0.681, 5.882], [9.397, 4.352, 7.536], [9.86, 10.006, 10.846], [1.676, 1.819, 12.224], [9.79, 5.22, 12.997], [6.365, 4.803, 15.768], [6.384, 8.396, 12.128], [5.011, 2.874, 6.247], [5.503, 6.865, 5.947], [4.252, 7.87, 5.955], [7.709, 6.908, 10.436], [9.774, 4.336, 14.35], [1.621, 2.352, 10.661], [9.069, 6.907, 8.261], [4.816, 9.271, 5.239], [9.147, 8.947, 9.878], [5.104, 6.768, 10.552], [7.307, 4.053, 11.455], [2.5, 8.381, 8.303], [2.096, 2.129, 6.638], [8.59, 2.023, 6.44], [2.204, 4.58, 12.853], [5.71, 4.23, 5.666], [5.738, 3.947, 8.931], [6.073, 6.419, 16.035], [8.642, 4.778, 11.942], [7.194, 1.074, 11.343], [9.598, 6.767, 13.463], [1.685, 7.072, 7.768], [0.053, 6.23, 6.029], [9.991, 10.393, 6.156], [1.025, 9.971, 6.382], [5.946, 4.742, 12.075], [6.66, 10.376, 8.618], [6.28, 5.552, 6.454], [3.852, 8.416, 7.422], [5.303, 1.534, 5.365], [3.381, 3.003, 6.213], [5.571, 2.79, 7.792], [1.128, 8.597, 5.553], [0.186, 1.767, 12.78], [5.718, 0.02, 5.813], [2.946, 6.941, 5.462], [0.789, 2.508, 15.516], [0.604, 4.583, 15.895], [6.386, 9.236, 21.941], [1.33, 6.571, 16.191], [3.436, 5.392, 18.03], [6.384, 3.99, 21.942], [9.651, 2.624, 19.182], [8.136, 3.664, 23.753], [8.136, 8.915, 23.754], [4.634, 5.104, 22.236], [10.488, 6.66, 18.371], [0.991, 0.17, 20.15], [9.473, 7.418, 19.859], [9.885, 9.238, 21.938], [1.142, 1.221, 23.701], [8.134, 10.352, 22.228], [9.615, 0.632, 19.262], [2.716, 0.027, 19.288], [4.415, 3.695, 18.357], [9.888, 1.263, 21.747], [4.636, 1.221, 23.7], [2.882, 3.991, 21.943], [4.573, 6.726, 15.533], [10.018, 9.08, 18.745], [4.636, 10.351, 22.229], [4.558, 10.233, 20.096], [1.133, 3.661, 23.761], [7.555, 7.705, 19.665], [6.384, 4.289, 18.606], [6.385, 6.514, 21.751], [2.884, 7.767, 23.332], [8.516, 5.429, 19.892], [2.884, 2.514, 23.328], [3.114, 6.542, 19.562], [9.885, 2.517, 23.329], [6.414, 6.612, 17.607], [2.238, 1.998, 16.795], [1.131, 8.914, 23.755], [1.135, 5.102, 22.235], [7.549, 3.765, 16.989], [3.265, 1.967, 18.69], [2.888, 1.268, 21.741], [7.984, 10.366, 20.094], [10.323, 4.456, 18.995], [4.631, 3.662, 23.756], [0.811, 8.354, 17.305], [2.764, 7.075, 14.843], [9.888, 3.986, 21.942], [8.128, 1.224, 23.698], [1.62, 0.172, 17.531], [1.141, 6.474, 23.705], [1.134, 10.354, 22.228], [4.661, 5.102, 20.13], [2.89, 6.517, 21.748], [2.884, 9.242, 21.946], [9.885, 6.513, 21.751], [8.137, 6.473, 23.706], [9.821, 8.544, 15.918], [6.224, 9.237, 19.596], [6.383, 1.264, 21.742], [4.636, 8.911, 23.754], [6.386, 7.765, 23.333], [2.404, 8.37, 18.783], [6.014, 2.204, 17.32], [9.885, 7.77, 23.33], [1.314, 5.284, 20.121], [5.009, 7.526, 19.607], [6.383, 2.516, 23.326], [8.137, 5.103, 22.233], [4.635, 6.471, 23.71], [3.358, 1.015, 15.295], [2.105, 8.93, 15.445], [0.501, 0.26, 10.018], [0.746, 4.945, 12.273], [4.462, 9.146, 14.006], [7.683, 2.518, 15.44], [6.926, 0.66, 16.828], [9.368, 4.596, 17.066], [2.215, 5.071, 14.408], [6.2, 9.81, 17.745], [6.259, 9.575, 13.537], [0.229, 9.201, 11.96], [1.358, 7.884, 11.38], [1.263, 3.767, 17.644], [8.692, 0.752, 17.351], [3.358, 5.353, 12.008], [5.247, 2.543, 14.818], [3.803, 3.304, 16.435], [8.171, 9.528, 13.916], [9.45, 1.379, 14.534], [6.368, 6.102, 19.416], [8.767, 7.968, 14.62], [7.135, 7.304, 15.164], [6.264, 0.356, 15.128], [2.978, 10.099, 14.249]]}, "structure_after_r2SCAN": {"cell_angstrom": [10.5, 10.5, 29.0], "elements": "O Si O Si O O O O O O Si O Si O O O O Si O Si O O O Si O O Si O O O O Si Si Si O O Si O Si O O O O O O O Si Si Si O Si O Si Si O Si O O O O Si O Si Si O O O O O O Si O O Hf O O O O O O O Hf O O Hf O O Hf Hf Hf Hf O O O O O Hf O O O O O Hf O Hf Hf Hf O Hf O Hf Hf O O O Hf O Hf Hf O O O O Hf O O O O O O Hf O O Hf O O Hf O O Hf Hf O O O O O O O Ti O O O Ti O Ti O O O Pm O O Pm Ti Ti O O Ti", "tags": "10001100010110110101101110011001111100011100111000100111100001000000010011211212221112221112221121211221212112211211211221221222211222112112221111111111111111111111111", "positions_angstrom": [[2.617, 3.009, 12.868], [8.499, 0.38, 6.462], [6.005, 5.307, 8.055], [9.253, 5.872, 6.997], [7.412, 2.544, 12.003], [7.097, 3.829, 9.82], [2.183, 1.842, 8.243], [8.112, 10.235, 7.905], [0.698, 2.908, 6.323], [6.295, 8.991, 9.452], [9.8, 2.844, 7.17], [0.031, 6.857, 10.53], [0.987, 1.656, 9.337], [5.594, 0.103, 7.436], [2.496, 0.459, 12.518], [8.649, 0.414, 11.369], [1.512, 9.627, 7.912], [6.404, 7.838, 10.607], [10.091, 1.973, 8.506], [9.176, 7.35, 9.791], [4.523, 4.25, 9.949], [7.318, 10.379, 5.45], [6.659, 1.048, 9.761], [4.774, 5.338, 11.15], [2.222, 7.555, 12.855], [7.854, 5.862, 6.165], [1.434, 7.113, 6.148], [6.07, 0.508, 12.307], [2.52, 8.315, 9.926], [1.994, 0.681, 5.882], [9.397, 4.352, 7.536], [9.88, 10.026, 10.824], [1.676, 1.828, 12.166], [9.835, 5.247, 12.862], [6.398, 4.945, 15.467], [6.489, 8.435, 12.101], [5.011, 2.874, 6.247], [5.503, 6.865, 5.947], [4.252, 7.87, 5.955], [7.739, 6.922, 10.423], [9.782, 4.353, 14.206], [1.61, 2.416, 10.625], [9.069, 6.907, 8.261], [4.816, 9.271, 5.239], [9.207, 8.956, 9.837], [5.138, 6.796, 10.571], [7.363, 4.048, 11.402], [2.5, 8.381, 8.303], [2.096, 2.129, 6.638], [8.59, 2.023, 6.44], [2.241, 4.582, 12.806], [5.71, 4.23, 5.666], [5.738, 3.947, 8.931], [6.107, 6.548, 15.787], [8.727, 4.766, 11.783], [7.192, 1.089, 11.294], [9.61, 6.794, 13.311], [1.685, 7.072, 7.768], [0.053, 6.23, 6.029], [9.991, 10.393, 6.156], [1.025, 9.971, 6.382], [6.028, 4.756, 12.049], [6.66, 10.376, 8.618], [6.28, 5.552, 6.454], [3.852, 8.416, 7.422], [5.303, 1.534, 5.365], [3.381, 3.003, 6.213], [5.571, 2.79, 7.792], [1.128, 8.597, 5.553], [0.19, 1.716, 12.706], [5.718, 0.02, 5.813], [2.946, 6.941, 5.462], [0.748, 2.548, 15.398], [0.583, 4.653, 15.768], [6.37, 9.34, 21.7], [1.301, 6.634, 16.051], [3.41, 5.501, 17.797], [6.368, 4.093, 21.702], [9.55, 2.708, 18.909], [8.12, 3.767, 23.512], [8.12, 9.019, 23.513], [4.618, 5.208, 21.995], [10.459, 6.744, 18.184], [0.968, 0.275, 19.916], [9.448, 7.536, 19.642], [9.869, 9.342, 21.697], [1.126, 1.325, 23.46], [8.118, 10.456, 21.987], [9.615, 0.724, 19.018], [2.705, 0.129, 19.079], [4.39, 3.808, 18.164], [9.872, 1.367, 21.506], [4.62, 1.325, 23.459], [2.866, 4.095, 21.702], [4.582, 6.838, 15.385], [9.998, 9.174, 18.518], [4.62, 10.455, 21.988], [4.547, 10.314, 19.864], [1.117, 3.765, 23.52], [7.54, 7.81, 19.437], [6.35, 4.417, 18.334], [6.369, 6.618, 21.51], [2.868, 7.871, 23.092], [8.481, 5.522, 19.682], [2.868, 2.618, 23.087], [3.091, 6.636, 19.328], [9.869, 2.621, 23.088], [6.508, 6.716, 17.347], [2.255, 2.081, 16.603], [1.115, 9.018, 23.514], [1.119, 5.206, 21.995], [7.527, 3.9, 16.736], [3.271, 2.059, 18.483], [2.872, 1.372, 21.5], [7.976, 10.477, 19.841], [10.271, 4.536, 18.829], [4.615, 3.765, 23.516], [0.794, 8.415, 17.118], [2.757, 7.108, 14.743], [9.872, 4.09, 21.701], [8.112, 1.328, 23.457], [1.618, 0.271, 17.329], [1.125, 6.578, 23.464], [1.118, 10.458, 21.987], [4.648, 5.2, 19.893], [2.874, 6.621, 21.508], [2.868, 9.346, 21.705], [9.869, 6.617, 21.51], [8.121, 6.577, 23.466], [9.81, 8.578, 15.718], [6.218, 9.339, 19.378], [6.367, 1.368, 21.501], [4.62, 9.015, 23.513], [6.37, 7.869, 23.092], [2.379, 8.456, 18.582], [6.039, 2.315, 17.104], [9.869, 7.874, 23.089], [1.299, 5.376, 19.896], [5.006, 7.613, 19.322], [6.367, 2.62, 23.085], [8.121, 5.207, 21.992], [4.619, 6.575, 23.47], [3.395, 1.09, 15.126], [2.11, 8.98, 15.297], [0.546, 0.272, 10.025], [0.809, 4.956, 12.175], [4.476, 9.204, 13.871], [7.635, 2.629, 15.204], [6.938, 0.758, 16.64], [9.344, 4.706, 16.901], [2.215, 5.094, 14.347], [6.194, 9.912, 17.532], [6.283, 9.63, 13.488], [0.209, 9.201, 11.953], [1.351, 7.904, 11.332], [1.246, 3.843, 17.491], [8.74, 0.832, 17.04], [3.457, 5.345, 12.056], [5.254, 2.593, 14.7], [3.814, 3.401, 16.237], [8.233, 9.743, 13.827], [9.44, 1.506, 14.473], [6.36, 6.216, 19.16], [8.787, 8.101, 14.386], [7.094, 7.516, 14.897], [6.208, 0.459, 14.977], [2.998, 10.153, 14.118]]}, "notes_on_the_results": {"known_limit": "Where our DFT code holds a lanthanide's 4f shell in the core, it uses pslibrary's PAW files with an added f projector. That projector was set by agreement with VASP, so a repeat in VASP isn't wholly independent. "}, "run_times": ["melt and quench of 2 cells with the learned potential PET-MAD, 64 runs (167 atoms): 2,032 to 8,424 s each on 4 vCPUs (AMD EPYC, Intel Xeon).", "r²SCAN relaxation in our DFT code, 128 runs (167 atoms): 123 to 1,285 s each on 16 vCPUs (AMD EPYC, Intel Xeon).", "HSE06 single point in our DFT code, 4 runs (167 atoms): 502 to 1,219 s each on 16 vCPUs (AMD EPYC, Intel Xeon)."]}